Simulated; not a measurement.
{"formula": "K2AuTaS4", "space_group": "Fddd", "property": "refractive index and optical absorption", "method": {"name": "r²SCAN+rVV10 by independent particles, moved to HSE06's gap, without excitons, local fields, phonons or spin–orbit coupling", "program": "dft", "known_error": "In our tests on 54 crystals with direct gaps over 1.2 eV, it missed the refractive index measured below the gap by 3% on average, while Abbe numbers were about a quarter too high, and absorption near the edge was often only half the measured."}, "notes": ["If p, d or f levels of Au form a band edge, spin–orbit coupling mixes them, which can brighten a weak or forbidden transition, though not one that parity forbids, and can shrink the spread between polarisations.", "The onsets share the error of HSE06's gap. In our tests on 150 semiconductors to which it gave 1 to 4 eV, HSE06 missed the measured gap by 0.3 eV on average, and was up to about 1 eV too narrow in ionic ones.", "Coordinates of k are in the reciprocal axes of the conventional cell.", "The remaining notes are on the crystal's structure and ground state.", "The gap in r²SCAN+rVV10 is typically 20 to 30% too narrow, by our tests."], "values": {"refractive_index_at_long_wavelengths": 2.23, "electronic_permittivity": 4.97, "refractive_index_at_589_nm": 2.36, "refractive_index_at_589_nm_by_polarisation": {"along a": 2.48, "along b": 2.33, "along c": 2.27}, "birefringence_at_long_wavelengths": 0.18, "birefringence_at_589_nm": 0.207, "abbe_number": 12, "onset_of_direct_absorption_at_1_per_μm_eV": 3.2, "onset_above_band_gap_eV": 0.12, "onset_of_direct_absorption_at_10_per_μm_eV": 3.71, "direct_absorption_at_589_nm_per_μm": 0, "efficiency_of_an_ideal_solar_cell_0.5_μm_thick_by_direct_absorption_percent": 2.7}, "structure": {"origin_choice": 2, "cell": {"a": 5.795, "b": 13.072, "c": 22.484}, "sites": [["K", "16g", 0.125, 0.125, 0.443], ["Au", "8a", 0.125, 0.125, 0.125], ["Ta", "8b", 0.125, 0.125, 0.625], ["S", "32h", 0.0923, 0.2699, 0.9344]], "relaxed_in": "r²SCAN+rVV10", "starting_structure": "a calculated one, made by putting other elements into a structure from the Materials Project or the Crystallography Open Database and relaxing it with the learned potential PET-OMat"}, "ground_state": {"method": "r²SCAN+rVV10", "program": "dft", "energy_above_hull_meV_per_atom": 36, "magnetic_order": "none"}, "notes_on_the_results": {"notes": ["Every transition is moved up by 0.65 eV, which makes the least direct gap 3.13 eV, as in HSE06. The band gap in HSE06 is 3.08 eV, and without phonons nothing is absorbed between the two.", "The transition across r²SCAN+rVV10's least direct gap, at a point near k = (0.49, 0, 0), is weak: its Kane energy 2|p|²/m is 0.26 eV, as a mean over polarisations (0.00 along a, 0.79 along b and 0.00 along c). The first transition at that point whose mean Kane energy is 1 eV or more lies 1.33 eV higher.", "Some polarisation reaches 1 per μm at 3.14 eV, and at 3.77 eV all of them do, a spread of 0.63 eV. By axis, it is first reached at 3.77 eV along a, 3.14 eV along b and 3.35 eV along c.", "Up to 10 eV, the mean ε₂, smoothed by 0.1 eV, has peaks of 7.3 at 4.5 eV, 6.3 at 6.3 eV and 4.6 at 7.9 eV.", "Sunlight (AM1.5G) offers 1.5 mA/cm² above the band gap of 3.08 eV, of which a film 500 nm thick on a mirror, with no reflection at its front, absorbs 1.1. With only the radiative loss of a perfect absorber with that gap, a film's efficiency would be 2.7%."]}, "run_times": {"this_property": ["HSE06 single point with band energies (16 atoms, 30 k-points, bands at 4 k-points): 45 s on 16 vCPUs (Intel Xeon).", "r²SCAN+rVV10 single point with independent-particle optics (16 atoms, 48 k-points, 24-point k-mesh for the optics, 161 bands, k·p interpolation between the k-points): 1.9 min on 4 vCPUs (Intel Xeon).", "r²SCAN+rVV10 single point with independent-particle optics (16 atoms, 48 k-points, 1 k-point for the optics, 39 empty bands): 62 s on 4 vCPUs (Intel Xeon).", "Together these used 24 vCPU-minutes."]}}